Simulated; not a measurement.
{"property": "segregation of a dopant, solute or vacancy to a planar fault", "host": "Rh", "host_structure": "fcc", "fault": "intrinsic stacking fault on (1 1 1)", "guest": "Al on a site of Rh", "series": ["Guests on sites of Rh at the intrinsic stacking fault on (1 1 1) in fcc Rh"], "definition": "A segregation energy is that of the cell with the guest at a site, less that with it at the reference, 12.1 Å from the fault's middle. A negative one means that the fault binds the guest.", "method": "r²SCAN, with plane waves and PAW, in a fixed periodic cell of 132 sites, in which the faults lie 24 Å apart and the guest 9.3 Å from its images. The learned potential PET-MAD, which knows no charge, relaxed 15 starts, with the guest or its neighbours pushed off each site. r²SCAN relaxed every atom, from each ideal site, keeping each start's symmetry. The plane waves faded out smoothly about a cutoff of 450 eV, with Gaussian smearing of 0.2 eV, and energies are taken to zero width. It was relaxed on 4×4×1 k-points, and its energy is on 7×7×2. The DFT code's search for lower electronic states ran on each final structure, on the coarser mesh, and included magnetic ones. PBEsol and RPBE repeated the main sites as single points on r²SCAN's structures, at 360 and 360 eV. The structures were scaled by 0.995 for PBEsol and 1.014 for RPBE, which brings the pure host to that functional's own volume. There is no spin–orbit coupling, and no vibration or temperature. Neighbours are listed out to 3.28 Å, or to 1.22 times the nearest one's distance if that is more.", "known_errors": "No segregation energy has been checked directly. The changes that they imply in an intrinsic fault's energy missed their check against four measured alloys of Cu and Ag, with 5 to 10% of solute: all fell, as measured, but the median error was 75% (8 mJ/m²), and the three of Cu fell too far. Wider or longer cells, or denser k-meshes, moved the energies of ten substitutional solutes in nonmagnetic elemental metals by 0.005 eV (5%) on average, and at most by 0.02. Larger cells weren't tried in compounds. A search with three times the starts and no symmetry changed one of 13 cases drawn at random, none of them an interstitial, by over 0.01 eV. That was Ni in TiN, by 0.06, which can leave its site in several directions. A metal's expansion is an estimate, corrected by the finer mesh's stress and a guessed stiffness, and can differ by 0.05 Å from its relaxed structure's.", "segregation_energy_on_the_site_nearest_the_fault's_middle_eV": {"r2SCAN": -0.157, "PBEsol": -0.154, "RPBE": -0.134}, "agreement": "The methods agree on the sign. They span 0.023, or 16% of their mean size.", "sites": [{"height_ang": -1.11, "segregation_energy_eV": {"r2SCAN": -0.157, "PBEsol": -0.154, "RPBE": -0.134}, "r2SCAN": {"without_the_guest": {"stacking": "hexagonal", "neighbours_ang": "9 Rh at 2.687, 3 Rh at 2.702", "bader_charge_e": -0.01}, "neighbours_ang": "3 Rh at 2.669, 6 Rh at 2.676, 3 Rh at 2.683", "move_off_the_site_ang": 0.02, "bader_charge_e": 2.12, "segregation_on_the_coarser_mesh_eV": -0.229}}, {"height_ang": -3.3, "segregation_energy_eV": {"r2SCAN": -0.092, "PBEsol": -0.073, "RPBE": -0.07}, "r2SCAN": {"without_the_guest": {"stacking": "cubic", "neighbours_ang": "6 Rh at 2.684, 6 Rh at 2.688", "bader_charge_e": 0.01}, "neighbours_ang": "9 Rh at 2.670, 3 Rh at 2.683", "move_off_the_site_ang": 0.01, "bader_charge_e": 2.14, "segregation_on_the_coarser_mesh_eV": -0.122}}, {"height_ang": -5.49, "segregation_energy_eV": {"r2SCAN": 0.016}, "r2SCAN": {"without_the_guest": {"stacking": "cubic", "neighbours_ang": "3 Rh at 2.683, 9 Rh at 2.688", "bader_charge_e": 0.0}, "neighbours_ang": "6 Rh at 2.673, 6 Rh at 2.679", "move_off_the_site_ang": 0.01, "bader_charge_e": 2.13, "segregation_on_the_coarser_mesh_eV": 0.008}}, {"height_ang": -9.88, "segregation_energy_eV": {"r2SCAN": -0.008}, "r2SCAN": {"without_the_guest": {"stacking": "cubic", "neighbours_ang": "12 Rh at 2.688", "bader_charge_e": 0.0}, "neighbours_ang": "6 Rh at 2.672, 6 Rh at 2.680", "move_off_the_site_ang": 0.0, "bader_charge_e": 2.12, "segregation_on_the_coarser_mesh_eV": -0.017}}, {"height_ang": 12.07, "role": "the reference", "stands_at_eV": 0.0, "r2SCAN": {"without_the_guest": {"stacking": "cubic", "neighbours_ang": "12 Rh at 2.688", "bader_charge_e": 0.0}, "neighbours_ang": "6 Rh at 2.673, 6 Rh at 2.680", "move_off_the_site_ang": 0.0, "bader_charge_e": 2.12}}], "change_in_the_fault's_energy_for_each_percent_of_those_sites_mJ_per_m2": {"about": "It's an estimate for dilute guests spread at random, with no segregation. One part sums the energies on the 6 atomic planes of Rh nearest the fault, and is uncertain by about 1.2, from the reference alone. The other is from the fault's own stress, as each per cent changes the lattice by −0.005%, taken as alike along all axes.", "r2SCAN": -11.9, "its_parts": {"from_the_sites": -12.0, "from_the_lattice": 0.1}}, "relaxation_volume_at_the_reference_from_the_cell's_pressure_r2SCAN_ang3": -0.2, "clean_fault_r2SCAN": {"energy_mJ_per_m2": 248, "expansion_along_the_normal_ang": 0.0, "volume_for_each_site_ang3": 13.73}, "perfect_crystal_r2SCAN": {"space_group": "Fm-3m (225)", "unstrained_cell_to_which_the_indices_refer": {"a_ang": 3.801, "b_ang": 3.801, "c_ang": 3.801, "alpha": 90.0, "beta": 90.0, "gamma": 90.0}, "bulk_modulus_at_fixed_shape_and_sites_GPa": 281}, "structures_r2SCAN": {"about": "The atoms are those nearest the guest, in Å from it, with z along the fault's normal.", "cell_ang": [[8.063, -4.655, 0.0], [0.0, 9.311, 0.0], [0.0, 0.0, 24.144]], "at_a_height_of_-1.11_ang": ["Al 0.000 0.000 0.000", "Rh 1.344 0.776 2.171", "Rh 0.000 -1.552 2.171", "Rh -1.344 0.776 2.171", "Rh 1.330 2.322 -0.018", "Rh 2.676 -0.009 -0.018", "Rh -1.346 -2.313 -0.018", "Rh 1.346 -2.313 -0.018", "Rh -2.676 -0.009 -0.018", "Rh -1.330 2.322 -0.018", "Rh 1.336 0.771 -2.195", "Rh 0.000 -1.543 -2.195", "Rh -1.336 0.771 -2.195", "Rh -2.692 -1.554 2.192", "Rh 2.692 -1.554 2.192", "Rh 0.000 3.108 2.192", "Rh -2.685 -1.550 -2.208", "Rh 2.685 -1.550 -2.208", "Rh 0.000 3.100 -2.208", "Rh 0.000 0.000 4.362", "Rh 2.685 3.100 2.188", "Rh 4.027 0.775 2.188", "Rh -1.342 -3.875 2.188", "Rh 1.342 -3.875 2.188", "Rh -4.027 0.775 2.188", "Rh -2.685 3.100 2.188", "Rh 4.030 2.327 -0.016", "Rh 0.000 -4.654 -0.016", "Rh -4.030 2.327 -0.016", "Rh 2.688 3.100 -2.204"], "at_the_reference": ["Al 0.000 0.000 0.000", "Rh 1.337 2.315 0.000", "Rh 2.673 0.000 0.000", "Rh -1.337 -2.315 0.000", "Rh 1.337 -2.315 0.000", "Rh -2.673 0.000 0.000", "Rh -1.337 2.315 0.000", "Rh 1.338 0.772 -2.190", "Rh -1.338 -0.772 2.190", "Rh 1.338 -0.772 2.190", "Rh 0.000 -1.545 -2.190", "Rh 0.000 1.545 2.190", "Rh -1.338 0.772 -2.190", "Rh 2.685 1.550 2.190", "Rh -2.685 -1.550 -2.190", "Rh 0.000 -3.101 2.190", "Rh 2.685 -1.550 -2.190", "Rh -2.685 1.550 2.190", "Rh 0.000 3.101 -2.190", "Rh 1.342 0.775 4.388", "Rh -1.342 -0.775 -4.388", "Rh 0.000 -1.550 4.388", "Rh 1.342 -0.775 -4.388", "Rh -1.342 0.775 4.388", "Rh 0.000 1.550 -4.388", "Rh -4.031 -0.780 2.192", "Rh 2.691 3.101 -2.192", "Rh -2.691 -3.101 2.192", "Rh 4.031 0.780 -2.192", "Rh -1.340 -3.881 -2.192"]}, "run_times": ["r²SCAN relaxation of the perfect crystal, in the DFT code (1 atoms): 13 s on 8 vCPUs (AMD EPYC).", "r²SCAN relaxation of a fault, with single points of it and of the perfect crystal, in the DFT code (11 atoms): 267 s on 16 vCPUs (AMD EPYC).", "a search of a guest's sites and forms on the learned potential PET-MAD (132 atoms): 65 s on 16 vCPUs (AMD EPYC).", "r²SCAN runs of the wide cell without a guest, in the DFT code, 2 runs (132 atoms): 93 to 260 s each on 16 vCPUs (AMD EPYC).", "r²SCAN relaxation and single point of a guest at one site, in the DFT code, 5 runs (132 atoms): 1,004 to 3,559 s each on 16 vCPUs (AMD EPYC, Intel Xeon).", "PBEsol search for the perfect crystal's volume, in the DFT code (1 atoms): 7 s on 8 vCPUs (AMD EPYC).", "PBEsol single points on r²SCAN's structures, in the DFT code, 3 runs (132 atoms): 437 to 845 s each on 16 vCPUs (AMD EPYC).", "RPBE search for the perfect crystal's volume, in the DFT code (1 atoms): 8 s on 8 vCPUs (AMD EPYC).", "RPBE single points on r²SCAN's structures, in the DFT code, 3 runs (132 atoms): 913 to 1,287 s each on 16 vCPUs (AMD EPYC, Intel Xeon)."]}